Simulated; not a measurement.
{"series": "Pd adatoms at an A step (with a square microfacet) of metals' close-packed faces", "what_changes": "the substrate's metal", "about": "These values are gathered from the members' own records, and the series may have further members that aren't given here. A pair of members is compared in the methods that have both. The methods disagree on it if two put it in opposite orders, each by more than any stated margin, and it's otherwise too close to tell if one is within that margin. Signs are counted likewise. A percentage is null where the mean size is within the margin. Agreement between methods doesn't show that they're right.", "quantities": [{"quantity": "barrier for hopping along the step's foot, in eV", "methods_and_checks": ["Plane-wave PAW in the DFT code. Sites and paths were searched on a learned potential that was corrected to each member's first method, and were converged in every semilocal one, while any hybrid's values are single points. The steps lie only four to six rows apart, and wider terraces weren't tried. That, the slab's thinness and its k-mesh can each move a small value by a large part of itself. A barrier for hopping is the highest saddle on the lowest route that was found from the adatom's lowest site to a copy of it, less that site's energy. Against 5 measured barriers along steps, r²SCAN+rVV10's median error is 35% (0.27 eV), and against 10 measured Ehrlich–Schwoebel barriers it is 0.15 eV (120% of their mean size), with 0.68 eV the worst. PBEsol's are 39% and 136%, and RPBE's 30% and 98%. Always guessing the median measured value would err by 18% and 0.05 eV (44%), so both miss our marks. It was noticed afterwards that one measured descent probably counts from a trap at the step's brink. Counted so, r²SCAN+rVV10's median error falls to 0.10 eV (85%), which still misses. Real steps have kinks, at which descent can be easier."], "members": [{"member": "Mg(0001)", "note": "Its own record lists a doubt, and the adatom is only metastable on the surface.", "r²SCAN+rVV10": 0.695, "PBEsol": 0.686, "RPBE": 0.586}, {"member": "Al(111)", "note": "Its own record lists a doubt, and the adatom is only metastable on the surface.", "r²SCAN+rVV10": 0.654, "PBEsol": 0.62, "RPBE": 0.549}, {"member": "Ti(0001)", "note": "Its own record lists a doubt.", "PBEsol": 0.246, "r²SCAN+rVV10": 0.3, "RPBE": 0.256}, {"member": "Co(0001)", "RPBE": 0.364, "r²SCAN+rVV10": 0.403}, {"member": "fcc Co(111)", "RPBE": 0.304, "r²SCAN+rVV10": 0.376}, {"member": "Ni(111)", "RPBE": 0.336, "r²SCAN+rVV10": 0.459}, {"member": "Cu(111)", "r²SCAN+rVV10": 0.385, "PBEsol": 0.399, "RPBE": 0.341}, {"member": "Zn(0001)", "note": "Its own record lists a doubt, and the adatom is only metastable on the surface.", "r²SCAN+rVV10": 0.236, "PBEsol": 0.214, "RPBE": 0.173}, {"member": "Zr(0001)", "note": "Its own record lists a doubt.", "PBEsol": 0.4, "r²SCAN+rVV10": 0.433, "RPBE": 0.371}, {"member": "Ru(0001)", "note": "Its own record lists a doubt.", "PBEsol": 0.604, "r²SCAN+rVV10": 0.568, "RPBE": 0.477}, {"member": "Rh(111)", "note": "Its own record lists a doubt.", "PBEsol": 0.544, "r²SCAN+rVV10": 0.5, "RPBE": 0.436}, {"member": "Pd(111)", "note": "Its own record lists a doubt.", "PBEsol": 0.52, "r²SCAN+rVV10": 0.455, "RPBE": 0.401}, {"member": "Ag(111)", "r²SCAN+rVV10": 0.453, "PBEsol": 0.491, "RPBE": 0.385}, {"member": "Hf(0001)", "note": "Its own record lists a doubt.", "PBEsol": 0.515, "r²SCAN+rVV10": 0.548, "RPBE": 0.46}, {"member": "Re(0001)", "r²SCAN+rVV10": 0.8, "PBEsol": 0.829, "RPBE": 0.709}, {"member": "Os(0001)", "r²SCAN+rVV10": 0.718, "PBEsol": 0.758, "RPBE": 0.618}, {"member": "Ir(111)", "r²SCAN+rVV10": 0.658, "PBEsol": 0.705, "RPBE": 0.577}, {"member": "Pt(111)", "note": "Its own record lists a doubt.", "PBEsol": 0.696, "r²SCAN+rVV10": 0.65, "RPBE": 0.572}, {"member": "Au(111)", "r²SCAN+rVV10": 0.592, "PBEsol": 0.649, "RPBE": 0.519}], "agreement": {"margin": 0.02, "RPBE against r²SCAN+rVV10": {"on_each_member's_sign": {"agree": 19, "disagree": 0}, "on_each_pair's_order": {"agree": 155, "disagree": 2, "too_close_to_tell": 14}, "mean_difference": -0.0763, "mean_absolute_difference_as_percent_of_the_mean_size": 14.7, "mean_absolute_difference_in_changes_between_members_as_percent_of_their_mean_size": 15.4}, "PBEsol against r²SCAN+rVV10": {"on_each_member's_sign": {"agree": 16, "disagree": 0}, "on_each_pair's_order": {"agree": 107, "disagree": 2, "too_close_to_tell": 11}, "mean_difference": 0.0144, "mean_absolute_difference_as_percent_of_the_mean_size": 7.0, "mean_absolute_difference_in_changes_between_members_as_percent_of_their_mean_size": 24.3}}}, {"quantity": "Ehrlich–Schwoebel barrier, by a hop, in eV", "methods_and_checks": ["Plane-wave PAW in the DFT code. Sites and paths were searched on a learned potential that was corrected to each member's first method, and were converged in every semilocal one, while any hybrid's values are single points. The steps lie only four to six rows apart, and wider terraces weren't tried. That, the slab's thinness and its k-mesh can each move a small value by a large part of itself. An Ehrlich–Schwoebel barrier is the descent's saddle less that of the terrace's hop. Against 5 measured barriers along steps, r²SCAN+rVV10's median error is 35% (0.27 eV), and against 10 measured Ehrlich–Schwoebel barriers it is 0.15 eV (120% of their mean size), with 0.68 eV the worst. PBEsol's are 39% and 136%, and RPBE's 30% and 98%. Always guessing the median measured value would err by 18% and 0.05 eV (44%), so both miss our marks. It was noticed afterwards that one measured descent probably counts from a trap at the step's brink. Counted so, r²SCAN+rVV10's median error falls to 0.10 eV (85%), which still misses. Real steps have kinks, at which descent can be easier."], "members": [{"member": "Mg(0001)", "note": "Its own record lists a doubt, and the adatom is only metastable on the surface.", "r²SCAN+rVV10": 0.686, "PBEsol": 0.684, "RPBE": 0.512}, {"member": "Al(111)", "note": "Its own record lists a doubt, and the adatom is only metastable on the surface.", "r²SCAN+rVV10": 0.567, "PBEsol": 0.637, "RPBE": 0.43}, {"member": "Ti(0001)", "note": "Its own record lists a doubt.", "PBEsol": 1.092, "r²SCAN+rVV10": 0.955, "RPBE": 0.817}, {"member": "Co(0001)", "RPBE": 0.37, "r²SCAN+rVV10": 0.525}, {"member": "fcc Co(111)", "RPBE": 0.41, "r²SCAN+rVV10": 0.536}, {"member": "Ni(111)", "RPBE": 0.478, "r²SCAN+rVV10": 0.661}, {"member": "Cu(111)", "r²SCAN+rVV10": 0.75, "PBEsol": 0.749, "RPBE": 0.586}, {"member": "Zr(0001)", "note": "Its own record lists a doubt.", "PBEsol": 0.994, "r²SCAN+rVV10": 0.929, "RPBE": 0.814}, {"member": "Ru(0001)", "note": "Its own record lists a doubt.", "PBEsol": 0.468, "r²SCAN+rVV10": 0.491, "RPBE": 0.343}, {"member": "Rh(111)", "note": "Its own record lists a doubt.", "PBEsol": 0.49, "r²SCAN+rVV10": 0.499, "RPBE": 0.374}, {"member": "Pd(111)", "note": "Its own record lists a doubt.", "PBEsol": 0.495, "r²SCAN+rVV10": 0.6, "RPBE": 0.402}, {"member": "Ag(111)", "r²SCAN+rVV10": 0.679, "PBEsol": 0.671, "RPBE": 0.505}, {"member": "Hf(0001)", "note": "Its own record lists a doubt.", "PBEsol": 1.005, "r²SCAN+rVV10": 0.929, "RPBE": 0.825}, {"member": "Re(0001)", "r²SCAN+rVV10": 0.177, "PBEsol": 0.226, "RPBE": 0.09}, {"member": "Os(0001)", "r²SCAN+rVV10": 0.086, "PBEsol": 0.09, "RPBE": -0.011}, {"member": "Ir(111)", "r²SCAN+rVV10": 0.229, "PBEsol": 0.178, "RPBE": 0.095}, {"member": "Pt(111)", "note": "Its own record lists a doubt.", "PBEsol": 0.141, "r²SCAN+rVV10": 0.177, "RPBE": 0.061}, {"member": "Au(111)", "r²SCAN+rVV10": 0.373, "PBEsol": 0.368, "RPBE": 0.25}], "agreement": {"margin": 0.02, "RPBE against r²SCAN+rVV10": {"on_each_member's_sign": {"agree": 17, "disagree": 0, "too_close_to_tell": 1}, "on_each_pair's_order": {"agree": 140, "disagree": 1, "too_close_to_tell": 12}, "mean_difference": -0.139, "mean_absolute_difference_as_percent_of_the_mean_size": 25.4, "mean_absolute_difference_in_changes_between_members_as_percent_of_their_mean_size": 11.9}, "PBEsol against r²SCAN+rVV10": {"on_each_member's_sign": {"agree": 15, "disagree": 0}, "on_each_pair's_order": {"agree": 98, "disagree": 2, "too_close_to_tell": 5}, "mean_difference": 0.0107, "mean_absolute_difference_as_percent_of_the_mean_size": 7.9, "mean_absolute_difference_in_changes_between_members_as_percent_of_their_mean_size": 19.8}}}, {"quantity": "Ehrlich–Schwoebel barrier, by exchange, in eV", "methods_and_checks": ["Plane-wave PAW in the DFT code. Sites and paths were searched on a learned potential that was corrected to each member's first method, and were converged in every semilocal one, while any hybrid's values are single points. The steps lie only four to six rows apart, and wider terraces weren't tried. That, the slab's thinness and its k-mesh can each move a small value by a large part of itself. An Ehrlich–Schwoebel barrier is the descent's saddle less that of the terrace's hop. Against 5 measured barriers along steps, r²SCAN+rVV10's median error is 35% (0.27 eV), and against 10 measured Ehrlich–Schwoebel barriers it is 0.15 eV (120% of their mean size), with 0.68 eV the worst. PBEsol's are 39% and 136%, and RPBE's 30% and 98%. Always guessing the median measured value would err by 18% and 0.05 eV (44%), so both miss our marks. It was noticed afterwards that one measured descent probably counts from a trap at the step's brink. Counted so, r²SCAN+rVV10's median error falls to 0.10 eV (85%), which still misses. Real steps have kinks, at which descent can be easier."], "members": [{"member": "Mg(0001)", "note": "Its own record lists a doubt, and the adatom is only metastable on the surface.", "r²SCAN+rVV10": -0.195, "PBEsol": -0.269, "RPBE": -0.159}, {"member": "Al(111)", "note": "Its own record lists a doubt, and the adatom is only metastable on the surface.", "r²SCAN+rVV10": -0.118, "PBEsol": -0.209, "RPBE": -0.116}, {"member": "Ti(0001)", "note": "Its own record lists a doubt.", "PBEsol": 0.342, "r²SCAN+rVV10": 0.18, "RPBE": 0.429}, {"member": "Co(0001)", "RPBE": 0.233, "r²SCAN+rVV10": -0.022}, {"member": "fcc Co(111)", "RPBE": 0.204, "r²SCAN+rVV10": 0.061}, {"member": "Ni(111)", "RPBE": 0.356, "r²SCAN+rVV10": 0.332}, {"member": "Cu(111)", "r²SCAN+rVV10": 0.192, "PBEsol": 0.187, "RPBE": 0.184}, {"member": "Zr(0001)", "note": "Its own record lists a doubt.", "PBEsol": 0.171, "r²SCAN+rVV10": 0.218, "RPBE": 0.455}, {"member": "Ru(0001)", "note": "Its own record lists a doubt.", "PBEsol": 0.793, "r²SCAN+rVV10": 0.721, "RPBE": 0.764}, {"member": "Rh(111)", "note": "Its own record lists a doubt.", "PBEsol": 0.683, "r²SCAN+rVV10": 0.601, "RPBE": 0.659}, {"member": "Pd(111)", "note": "Its own record lists a doubt.", "PBEsol": 0.291, "r²SCAN+rVV10": 0.336, "RPBE": 0.305}, {"member": "Ag(111)", "r²SCAN+rVV10": 0.084, "PBEsol": 0.121, "RPBE": 0.08}, {"member": "Hf(0001)", "note": "Its own record lists a doubt.", "PBEsol": 0.677, "r²SCAN+rVV10": 0.727, "RPBE": 0.914}, {"member": "Re(0001)", "r²SCAN+rVV10": 0.451, "PBEsol": 0.503, "RPBE": 0.583}, {"member": "Pt(111)", "note": "Its own record lists a doubt.", "PBEsol": 0.245, "r²SCAN+rVV10": 0.259, "RPBE": 0.231}, {"member": "Au(111)", "r²SCAN+rVV10": -0.044, "PBEsol": -0.01, "RPBE": -0.058}], "agreement": {"margin": 0.02, "RPBE against r²SCAN+rVV10": {"on_each_member's_sign": {"agree": 15, "disagree": 1}, "on_each_pair's_order": {"agree": 105, "disagree": 10, "too_close_to_tell": 5}, "mean_difference": 0.0801, "mean_absolute_difference_as_percent_of_the_mean_size": 32.0, "mean_absolute_difference_in_changes_between_members_as_percent_of_their_mean_size": 35.9}, "PBEsol against r²SCAN+rVV10": {"on_each_member's_sign": {"agree": 12, "disagree": 0, "too_close_to_tell": 1}, "on_each_pair's_order": {"agree": 71, "disagree": 3, "too_close_to_tell": 4}, "mean_difference": 0.00869, "mean_absolute_difference_as_percent_of_the_mean_size": 18.5, "mean_absolute_difference_in_changes_between_members_as_percent_of_their_mean_size": 23.9}}}, {"quantity": "energy at the step's foot, from the terrace, in eV", "methods_and_checks": ["Plane-wave PAW in the DFT code. Sites and paths were searched on a learned potential that was corrected to each member's first method, and were converged in every semilocal one, while any hybrid's values are single points. The steps lie only four to six rows apart, and wider terraces weren't tried. That, the slab's thinness and its k-mesh can each move a small value by a large part of itself. It is negative where the step's foot binds the adatom more strongly than the terrace does. It wasn't checked against measurements."], "members": [{"member": "Mg(0001)", "note": "Its own record lists a doubt, and the adatom is only metastable on the surface.", "r²SCAN+rVV10": -0.93, "PBEsol": -0.953, "RPBE": -0.758}, {"member": "Al(111)", "note": "Its own record lists a doubt, and the adatom is only metastable on the surface.", "r²SCAN+rVV10": -1.026, "PBEsol": -1.005, "RPBE": -0.772}, {"member": "Ti(0001)", "note": "Its own record lists a doubt.", "PBEsol": -0.382, "r²SCAN+rVV10": -0.653, "RPBE": -0.372}, {"member": "Co(0001)", "RPBE": -0.754, "r²SCAN+rVV10": -0.846}, {"member": "fcc Co(111)", "RPBE": -0.69, "r²SCAN+rVV10": -0.852}, {"member": "Ni(111)", "RPBE": -0.722, "r²SCAN+rVV10": -1.027}, {"member": "Cu(111)", "r²SCAN+rVV10": -0.88, "PBEsol": -0.887, "RPBE": -0.671}, {"member": "Zr(0001)", "note": "Its own record lists a doubt.", "PBEsol": -0.478, "r²SCAN+rVV10": -0.56, "RPBE": -0.335}, {"member": "Ru(0001)", "note": "Its own record lists a doubt.", "PBEsol": -1.025, "r²SCAN+rVV10": -0.981, "RPBE": -0.795}, {"member": "Rh(111)", "note": "Its own record lists a doubt.", "PBEsol": -0.962, "r²SCAN+rVV10": -0.928, "RPBE": -0.704}, {"member": "Pd(111)", "note": "Its own record lists a doubt.", "PBEsol": -0.859, "r²SCAN+rVV10": -0.825, "RPBE": -0.628}, {"member": "Ag(111)", "r²SCAN+rVV10": -0.874, "PBEsol": -0.866, "RPBE": -0.626}, {"member": "Hf(0001)", "note": "Its own record lists a doubt.", "PBEsol": -0.5, "r²SCAN+rVV10": -0.584, "RPBE": -0.336}, {"member": "Re(0001)", "r²SCAN+rVV10": -1.013, "PBEsol": -1.019, "RPBE": -0.815}, {"member": "Os(0001)", "r²SCAN+rVV10": -1.15, "PBEsol": -1.17, "RPBE": -0.931}, {"member": "Ir(111)", "r²SCAN+rVV10": -1.002, "PBEsol": -1.051, "RPBE": -0.776}, {"member": "Pt(111)", "note": "Its own record lists a doubt.", "PBEsol": -0.88, "r²SCAN+rVV10": -0.836, "RPBE": -0.623}, {"member": "Au(111)", "r²SCAN+rVV10": -0.913, "PBEsol": -0.928, "RPBE": -0.648}], "agreement": {"margin": 0.02, "RPBE against r²SCAN+rVV10": {"on_each_member's_sign": {"agree": 18, "disagree": 0}, "on_each_pair's_order": {"agree": 115, "disagree": 12, "too_close_to_tell": 26}, "mean_difference": 0.218, "mean_absolute_difference_as_percent_of_the_mean_size": 24.7, "mean_absolute_difference_in_changes_between_members_as_percent_of_their_mean_size": 31.2}, "PBEsol against r²SCAN+rVV10": {"on_each_member's_sign": {"agree": 15, "disagree": 0}, "on_each_pair's_order": {"agree": 90, "disagree": 3, "too_close_to_tell": 12}, "mean_difference": 0.0127, "mean_absolute_difference_as_percent_of_the_mean_size": 5.6, "mean_absolute_difference_in_changes_between_members_as_percent_of_their_mean_size": 40.8}}}, {"quantity": "adsorption energy at the step's foot, in eV", "methods_and_checks": ["Plane-wave PAW in the DFT code. Sites and paths were searched on a learned potential that was corrected to each member's first method, and were converged in every semilocal one, while any hybrid's values are single points. The steps lie only four to six rows apart, and wider terraces weren't tried. That, the slab's thinness and its k-mesh can each move a small value by a large part of itself. An adsorption energy is from the clean slab and the free atom, and is negative where the atom binds. Against 26 measured adsorption energies of metal atoms, nearly all on metals, r²SCAN+rVV10's median error is 26% (0.53 eV; always guessing the measured median gives 15%), and it binds too strongly in 21. That misses our mark of 10%."], "members": [{"member": "Mg(0001)", "note": "Its own record lists a doubt, and the adatom is only metastable on the surface.", "r²SCAN+rVV10": -4.959, "PBEsol": -5.044, "RPBE": -3.989}, {"member": "Al(111)", "note": "Its own record lists a doubt, and the adatom is only metastable on the surface.", "r²SCAN+rVV10": -5.6, "PBEsol": -5.668, "RPBE": -4.457}, {"member": "Ti(0001)", "note": "Its own record lists a doubt.", "PBEsol": -5.805, "r²SCAN+rVV10": -5.709, "RPBE": -4.631}, {"member": "Co(0001)", "RPBE": -3.598, "r²SCAN+rVV10": -4.794}, {"member": "fcc Co(111)", "RPBE": -3.58, "r²SCAN+rVV10": -4.74}, {"member": "Ni(111)", "RPBE": -3.381, "r²SCAN+rVV10": -4.738}, {"member": "Cu(111)", "r²SCAN+rVV10": -4.486, "PBEsol": -4.412, "RPBE": -3.227}, {"member": "Zn(0001)", "note": "Its own record lists a doubt, and the adatom is only metastable on the surface.", "r²SCAN+rVV10": -4.595, "PBEsol": -4.591, "RPBE": -3.465}, {"member": "Zr(0001)", "note": "Its own record lists a doubt.", "PBEsol": -5.862, "r²SCAN+rVV10": -5.843, "RPBE": -4.711}, {"member": "Ru(0001)", "note": "Its own record lists a doubt.", "PBEsol": -5.056, "r²SCAN+rVV10": -5.023, "RPBE": -3.788}, {"member": "Rh(111)", "note": "Its own record lists a doubt.", "PBEsol": -4.648, "r²SCAN+rVV10": -4.627, "RPBE": -3.371}, {"member": "Pd(111)", "note": "Its own record lists a doubt.", "PBEsol": -4.085, "r²SCAN+rVV10": -4.112, "RPBE": -2.845}, {"member": "Ag(111)", "r²SCAN+rVV10": -3.945, "PBEsol": -3.859, "RPBE": -2.697}, {"member": "Hf(0001)", "note": "Its own record lists a doubt.", "PBEsol": -6.032, "r²SCAN+rVV10": -6.075, "RPBE": -4.863}, {"member": "Re(0001)", "r²SCAN+rVV10": -5.481, "PBEsol": -5.512, "RPBE": -4.26}, {"member": "Os(0001)", "r²SCAN+rVV10": -5.402, "PBEsol": -5.41, "RPBE": -4.127}, {"member": "Ir(111)", "r²SCAN+rVV10": -5.018, "PBEsol": -4.996, "RPBE": -3.711}, {"member": "Pt(111)", "note": "Its own record lists a doubt.", "PBEsol": -4.443, "r²SCAN+rVV10": -4.457, "RPBE": -3.177}, {"member": "Au(111)", "r²SCAN+rVV10": -4.077, "PBEsol": -4.021, "RPBE": -2.796}], "agreement": {"margin": 0.02, "all methods": {"on_each_member's_sign": {"agree": 19, "disagree": 0}, "on_each_pair's_order": {"agree": 162, "disagree": 5, "too_close_to_tell": 4}}, "RPBE against r²SCAN+rVV10": {"on_each_member's_sign": {"agree": 19, "disagree": 0}, "on_each_pair's_order": {"agree": 163, "disagree": 4, "too_close_to_tell": 4}, "mean_difference": 1.21, "mean_absolute_difference_as_percent_of_the_mean_size": 24.6, "mean_absolute_difference_in_changes_between_members_as_percent_of_their_mean_size": 14.1}, "PBEsol against r²SCAN+rVV10": {"on_each_member's_sign": {"agree": 16, "disagree": 0}, "on_each_pair's_order": {"agree": 116, "disagree": 2, "too_close_to_tell": 2}, "mean_difference": -0.00219, "mean_absolute_difference_as_percent_of_the_mean_size": 0.9, "mean_absolute_difference_in_changes_between_members_as_percent_of_their_mean_size": 8.0}}}]}